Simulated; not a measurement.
{"formula": "Y2PdSn", "space_group": "P2_1/m", "property": "optical response and colour of a metal", "method": {"name": "r²SCAN", "program": "dft", "known_error": "In our tests on 21 metals, its reflectance near 633 nm missed the measured one by 4 percentage points in the median, but by 19 to 28 in copper, TiN and AuAl₂, and in an earlier test by 38 in VN."}, "notes": ["The spectrum is that of independent particles, without local fields or spin–orbit coupling. The free electrons' damping isn't calculated, but taken as 0.1 eV. The transitions between bands are smeared by 0.1 eV, and their lifetimes, which would smooth peaks and dips, are left out.", "A reflectance is a flat surface's at normal incidence, and the colour is that of its mirror reflection in daylight. They and ε are means over polarisations. The film is free-standing and has that mean ε, and the sunlight is AM1.5G. The sphere is far smaller than the wavelength, and a value for a range is a mean over photon energy.", "The lowest plasmon is taken as the first energy at which ε₁ rises through zero with an ε₂ under 2, or under 5 if that zero is sharp. The strongest peak of energy loss can lie far higher. Over 8 eV ε₁ often grazes zero, so the plasmon can be many eV wide, and another zero could have counted. Its energy hasn't been tested against measurement."], "structure": {"cell": {"a": 6.085, "b": 4.408, "c": 8.06, "beta": 110.65}, "sites": [["Y", "2e", 0.2101, 0.25, 0.4455], ["Y", "2e", 0.2268, 0.25, 0.9084], ["Pd", "2e", 0.6565, 0.25, 0.2931], ["Sn", "2e", 0.6749, 0.25, 0.7926]], "relaxed_in": "r²SCAN", "starting_structure": "a calculated one from the Alexandria database"}, "values": {"unscreened_plasma_energy_of_free_electrons_eV": 1.88, "least_unscreened_plasma_energy_over_polarisations_eV": 1.06, "polarisation_of_plasmon_and_onset": "in the direction in which the crystal conducts best", "lowest_plasmon_eV": 12.91, "interband_onset_eV": null, "reflectance_percent": {"450 nm": 38, "550 nm": 51, "633 nm": 54, "650 nm": 55}, "permittivity_at_633_nm": {"ε1": -2.3, "ε2": 17}, "interband_ε2": {"0.5 eV": 34, "0.75 eV": 28, "1 eV": 36, "1.25 eV": 28, "1.5 eV": 24, "2 eV": 17, "3 eV": 7.4, "5 eV": 9.0}, "plasmonic_quality_−ε1/ε2_at_633_nm": 0.13, "colour_CIELAB": {"L*": 77, "a*": -1, "b*": 13, "C*": 13}, "sunlight_absorbed_by_an_opaque_piece_percent": 48, "daylight_through_a_10_nm_film_percent": 33, "width_of_hyperbolic_range_eV": 0.0, "absorption_of_a_small_sphere_in_water_um2_per_um3": {"400 to 700 nm": 23, "700 to 1350 nm": 5.2}, "mean_interband_ε2_from_800_to_2500_nm": 30}, "ground_state": {"method": "r²SCAN", "program": "dft", "energy_above_hull_meV_per_atom": 17, "magnetic_order": "none"}, "notes_on_the_results": {"notes": ["The free electrons' plasma energy is 1.88 eV (2.2 along c, 2.1 along b and 1.1 perpendicular to the bc plane). The plasmon is given for light polarised in the direction in which the crystal conducts best. That polarisation's ε₁ first rises through zero at 0.24 eV, but with an ε₂ of 149 that is too damped to count as a plasmon. The lowest zero that is sharp, or has little loss, is the plasmon at 12.91 eV.", "Up to 8 eV, the mean ε₂ of the transitions between bands has local peaks of 36 at 1.0 eV and 9.7 at 4.8 eV. For light polarised in the direction in which the crystal conducts best, the ε₂ of the transitions between bands is already over 1 at 0.3 eV, the lowest energy that is looked at, so no onset is given. A clear window, in which it stays under 1 just above the plasmon, is looked for only where the plasmon lies under 5 eV.", "At 633 nm, by axis, ε is −3.8 + 17i at 25° from c, −3.7 + 16i along b and 0.60 + 19i at 46° from a.", "The absorption of a small sphere of it in water has no strong, clear peak between 0.5 and 5 eV, but rises to 53 μm² per μm³ by 5 eV. The sphere's plasmon needs ε₁ near −3.5 and a small ε₂.", "From 0.3 eV, the lowest energy that is looked at, to 0.86 eV, ε₁ is negative for one polarisation and positive for another, and that is the widest of several such stretches. But to count as hyperbolic it has to be larger in size than ε₂ in both, and no such range is 0.05 eV wide. Within that stretch it comes nearest at 0.64 eV, where ε is −17 + 41i at 4° from c and 40 + 25i nearly perpendicular to the bc plane."]}, "run_times": {"this_property": ["r²SCAN single point with independent-particle optics (8 atoms, 300 k-points, 150-point k-mesh for the optics, 142 bands, k·p interpolation between the k-points): 2.2 min on 4 vCPUs (AMD EPYC)."]}}